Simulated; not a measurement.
{"formula": "Mg3GaBi2", "space_group": "C2/m", "property": "Bader charges", "method": {"name": "r²SCAN+rVV10, with Bader's analysis of the density", "program": "our DFT code", "known_error": "In our tests on over 100 crystals, our DFT code's and VASP's mean charges of an element differed by 0.01 e in the median, and by about 0.3 e at most, in perchlorates, where our DFT code's match a calculation with all the electrons."}, "notes": ["A Bader charge is not an oxidation state: in a salt it's usually smaller, and in an alloy it also counts how the atoms share the space.", "Our own script averages the atoms' charges, and gives any maximum of the density on a bond between two like atoms of a non-metal or metalloid to those atoms.", "Electrons between the atoms, as in an electride, count as an atom's unless the density has a maximum there.", "The values leave out spin–orbit coupling."], "values": {"mean_charges_e": {"Mg": 1.52, "Ga": -0.98, "Bi": -1.79}, "mean_basin_volumes_Å3": {"Mg": 7.6, "Ga": 29.8, "Bi": 46.2}}, "structure": {"cell": {"a": 15.663, "b": 4.476, "c": 4.204, "beta": 100.03}, "sites": [["Mg", "2a", 0, 0, 0], ["Mg", "4i", 0.3474, 0, 0.8554], ["Ga", "2d", 0, 0.5, 0.5], ["Bi", "4i", 0.1511, 0, 0.6501]], "relaxed_in": "r²SCAN+rVV10", "starting_structure": "a calculated one from the Alexandria database"}, "ground_state": {"method": "r²SCAN+rVV10", "program": "our DFT code", "energy_above_hull_meV_per_atom": 113, "magnetic_order": "none"}, "run_times": {"this_property": ["Our DFT code, r²SCAN+rVV10 single point with Bader charges (6 atoms, 756 k-points): 15 s on 16 vCPUs (Intel Xeon)."]}}